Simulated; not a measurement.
{"material": "amorphous SiO₂/largely crystalline HfO₂ with an oxide layer of Ac, at 10.9×10¹⁴ cations/cm²", "family": "thinner and thicker dipole layers between amorphous silica and largely crystalline hafnia", "design": {"dopant": "Ac", "codopant": null, "share": 50, "cations": 12}, "added_cations_1e14_per_cm2": {"Ac": 10.88}, "method": "Learned potentials made this structure. NEP89 quenched the two films, and PET-MAD relaxed them, and then, with every mass set to 25 u, melted the middle of the stack at 5000 K, held it at 3200 K for 4.5 ps, cooled it to 1400 K in 9 ps and then to 100 K, and relaxed it. r²SCAN at 500 eV (PAW, Γ point, dipole correction) then relaxed it for up to 12 steps, towards 0.12 eV/Å. Atoms tagged 0 stayed where the potentials put them, and those tagged 2 moved as one body. The undoped stacks' and crystalline oxides' values were calculated beforehand in the DFT code, with the same PAW files. A threshold shift is the vacuum step of a blank, which is the same stack with a layer of HfO₂, less this stack's. The blank's layer has as many cations as this one. What HSE06 adds to the blank is taken from a blank with eight. No cell was tested for whether bonds still join the silica to the hafnia.", "check_against_measurements": "At this dose the method failed its check. With La, Al and Y, mean shifts from the blank were 0.37 V off, where predicting no shift gives 0.29, though the three came out in the measured order. From the stack with no layer, which wasn't the check's zero, they were 0.20 V off. The measured values were interpolated or scaled from other doses, and the other elements and quantities are unchecked at this one. No measured shift was compared for Ac.", "limits": "There is no silicon channel, gate metal or fixed charge, and the layer was put at the interface by hand. The potentials have no explicit long-range electrostatics. PET-MAD's energies favour large dipoles more than r²SCAN's do, so it probably exaggerates differences between layers. The slab's free faces can set its gap. The melt's height is fixed by an assumed volume for each oxide, which the added thickness mostly repeats.", "note": "This is one small glass. Its step scatters from glass to glass by 0.6 to 1.2 V, depending on the layer, so only the mean of many is a prediction. A state's shares are as the DFT code divides it among the atoms, and another division would give other shares.", "zero_of_the_shifts": "The blank only adds HfO₂ to HfO₂, which should shift nothing, yet its vacuum step lies 0.41 ± 0.05 V from that of the stack with no layer, for an unknown cause. So the zero of these shifts is unsure by about that much, and those from the blank were mostly more negative than the measured ones.", "threshold_shift_of_all_cells_V": {"mean": -0.761, "standard_error": 0.081, "cells": 127, "mean_from_the_stack_with_no_layer": -0.349}, "r2SCAN": {"vacuum_step_hafnia_less_silica_eV": -0.584, "slab_gap_eV": 0.962, "highest_filled_state_shares": {"O": 0.93, "Si": 0.01, "Hf": 0.02, "Ac": 0.04}, "lowest_empty_state_shares": {"O": 0.96, "Si": 0.0, "Hf": 0.01, "Ac": 0.03}, "threshold_shift_V": -0.702, "largest_force_left_eV_per_angstrom": 0.801, "dopants": {"Ac": {"effective_coordination_number": 5.83, "oxygen_bond_angstrom": 2.545, "share_of_its_oxygens_on_Si": 0.38, "share_of_its_oxygens_on_Hf": 0.55}}, "Si_O_Si_bridges": 40, "oxygens_on_one_Si": 14, "O_O_bonds": 0}, "structure_from_the_learned_potentials": {"cell_angstrom": [10.5, 10.5, 32.0], "elements": "O O Si Si Si Si O Si O O O Si O O O O O O O O Si Si Si Si O O O O O O O Si O O O O O O Si O Si O O O Si Si Si Si O O Si Si Si O O O Si O O O O O O Si Si Si O O O O O O Hf O O O Hf O Hf O O Hf Hf O Hf O O O O Hf O Hf Hf O O O O O O O O O O O O O O O O Hf O O Hf Hf O Hf O O O O Hf Hf Hf O Hf Hf Hf Hf O O O O O O Hf O O O O Hf Hf O O Hf O O Ac O O O Ac Ac Ac O O O Ac Ac O O O O Ac O Ac O O O Ac Ac Ac O O Ac", "tags": "010000111110011101010010010000100010011011011011111011111011000100110000112111222221222122211122112221212111111212222112121212211211222112112121111111111111111111111111111111", "positions_angstrom": [[1.488, 1.186, 7.157], [5.568, 1.525, 12.237], [5.208, 3.607, 6.501], [2.001, 6.512, 8.722], [0.108, 1.765, 7.852], [2.524, 10.424, 6.931], [0.642, 1.956, 11.276], [7.392, 9.145, 12.744], [3.102, 2.062, 12.928], [3.594, 10.099, 12.421], [7.729, 0.221, 13.039], [10.142, 4.735, 8.152], [2.964, 9.984, 8.45], [9.905, 8.184, 10.107], [4.796, 9.444, 10.274], [5.756, 8.943, 12.879], [0.076, 7.246, 5.358], [3.063, 2.018, 15.867], [6.92, 10.474, 6.37], [7.631, 8.854, 11.155], [5.449, 0.636, 6.704], [6.545, 5.991, 6.643], [4.443, 5.752, 11.805], [3.738, 6.014, 6.366], [5.057, 3.62, 8.118], [6.755, 4.049, 10.157], [7.717, 6.801, 5.887], [5.443, 2.107, 6.024], [2.614, 6.814, 5.534], [1.752, 9.341, 6.0], [1.927, 7.294, 10.133], [5.653, 4.68, 9.181], [9.348, 0.839, 7.342], [1.266, 7.563, 7.726], [0.945, 8.078, 12.378], [9.539, 5.99, 7.331], [3.376, 6.123, 7.951], [2.573, 7.069, 14.382], [8.259, 3.868, 10.723], [9.103, 8.836, 6.473], [4.55, 8.9, 11.778], [3.73, 1.314, 10.357], [10.342, 3.314, 7.371], [9.298, 0.235, 10.37], [7.172, 1.715, 12.662], [9.23, 7.217, 6.287], [3.988, 1.173, 11.968], [8.874, 5.367, 17.186], [4.577, 5.332, 10.21], [9.212, 4.19, 9.409], [0.304, 0.872, 10.168], [4.172, 0.146, 9.329], [1.058, 7.41, 13.911], [8.041, 2.396, 11.467], [3.256, 4.88, 12.468], [1.226, 9.978, 10.515], [0.885, 8.402, 10.792], [7.96, 9.428, 8.567], [8.027, 8.11, 13.747], [9.062, 4.39, 15.895], [6.523, 4.466, 6.075], [3.907, 4.44, 5.938], [3.986, 0.092, 6.184], [8.686, 9.289, 10.018], [1.427, 7.761, 6.109], [8.323, 10.082, 7.14], [5.75, 5.496, 12.71], [4.068, 7.378, 11.814], [5.176, 6.732, 6.176], [1.083, 5.178, 8.762], [6.45, 5.825, 8.294], [5.37, 0.556, 8.323], [7.651, 1.869, 22.522], [4.854, 9.235, 19.423], [7.471, 4.434, 24.82], [0.372, 0.325, 16.824], [5.591, 10.128, 21.18], [9.182, 5.771, 22.98], [7.472, 8.214, 26.199], [0.476, 6.968, 24.618], [3.971, 4.439, 24.829], [5.722, 5.55, 25.103], [3.97, 8.217, 26.205], [7.174, 8.655, 21.19], [5.722, 0.306, 25.112], [0.472, 4.438, 24.829], [9.221, 1.668, 26.592], [7.489, 0.646, 20.897], [2.22, 1.673, 26.599], [3.971, 2.969, 26.223], [5.722, 1.67, 26.589], [0.506, 6.703, 22.372], [7.676, 7.023, 22.409], [9.425, 2.845, 22.231], [2.222, 9.366, 26.636], [2.221, 4.118, 26.642], [4.234, 3.792, 21.94], [0.443, 5.484, 20.854], [9.218, 4.114, 26.641], [0.474, 9.692, 24.819], [3.964, 1.72, 24.636], [2.038, 7.906, 21.518], [2.22, 6.923, 26.583], [0.111, 0.588, 20.727], [7.47, 1.716, 24.634], [1.748, 2.582, 18.519], [5.781, 2.813, 16.752], [5.747, 6.092, 22.858], [6.949, 3.36, 21.418], [5.661, 4.844, 21.008], [4.509, 8.885, 22.211], [3.959, 6.968, 24.619], [9.043, 9.768, 21.008], [0.473, 8.216, 26.204], [5.724, 9.362, 26.631], [2.222, 0.312, 25.117], [7.472, 9.688, 24.813], [2.25, 5.798, 23.017], [4.269, 1.092, 20.695], [3.97, 9.693, 24.819], [2.984, 8.335, 19.748], [0.471, 2.969, 26.224], [3.713, 1.914, 22.405], [9.223, 6.918, 26.571], [0.495, 1.564, 22.472], [9.221, 5.549, 25.103], [2.221, 5.556, 25.108], [3.817, 7.097, 22.539], [5.708, 0.862, 22.922], [5.724, 4.115, 26.642], [5.411, 6.944, 17.422], [2.234, 0.583, 23.034], [5.72, 6.921, 26.57], [0.473, 1.72, 24.637], [7.471, 2.967, 26.22], [4.156, 6.424, 20.689], [9.18, 0.373, 22.96], [9.22, 9.359, 26.629], [2.222, 7.063, 18.527], [0.533, 1.025, 18.685], [9.223, 0.306, 25.112], [9.53, 8.132, 22.078], [7.47, 6.962, 24.615], [5.506, 4.895, 17.304], [9.357, 2.123, 18.517], [8.679, 6.967, 16.899], [7.933, 1.918, 16.502], [7.128, 2.589, 14.023], [10.257, 5.184, 18.047], [1.957, 9.834, 18.909], [7.003, 8.375, 18.379], [4.262, 0.842, 17.592], [1.386, 3.941, 16.347], [4.939, 4.328, 19.218], [3.675, 4.793, 16.368], [0.783, 2.825, 14.418], [4.583, 7.668, 15.252], [0.405, 8.274, 17.336], [0.584, 8.587, 14.939], [1.877, 2.742, 21.67], [6.632, 10.454, 17.234], [8.937, 4.746, 11.885], [4.72, 3.556, 14.383], [0.226, 6.014, 13.966], [9.058, 4.108, 20.136], [3.6, 9.68, 15.973], [6.167, 5.302, 15.398], [9.328, 9.238, 19.101], [8.102, 5.719, 13.93], [1.009, 3.952, 12.386], [1.8, 0.466, 14.629], [7.593, 4.787, 18.04], [7.413, 5.967, 20.745], [2.486, 4.493, 20.068]]}, "structure_after_r2SCAN": {"cell_angstrom": [10.5, 10.5, 32.0], "elements": "O O Si Si Si Si O Si O O O Si O O O O O O O O Si Si Si Si O O O O O O O Si O O O O O O Si O Si O O O Si Si Si Si O O Si Si Si O O O Si O O O O O O Si Si Si O O O O O O Hf O O O Hf O Hf O O Hf Hf O Hf O O O O Hf O Hf Hf O O O O O O O O O O O O O O O O Hf O O Hf Hf O Hf O O O O Hf Hf Hf O Hf Hf Hf Hf O O O O O O Hf O O O O Hf Hf O O Hf O O Ac O O O Ac Ac Ac O O O Ac Ac O O O O Ac O Ac O O O Ac Ac Ac O O Ac", "tags": "010000111110011101010010010000100010011011011011111011111011000100110000112111222221222122211122112221212111111212222112121212211211222112112121111111111111111111111111111111", "positions_angstrom": [[1.488, 1.186, 7.157], [5.59, 1.638, 12.105], [5.208, 3.607, 6.501], [2.001, 6.512, 8.722], [0.108, 1.765, 7.852], [2.524, 10.424, 6.931], [0.649, 2.007, 11.375], [7.479, 9.406, 12.721], [3.131, 2.204, 12.89], [3.69, 10.184, 12.424], [7.727, 0.48, 13.07], [10.142, 4.735, 8.152], [2.964, 9.984, 8.45], [9.904, 8.276, 10.076], [4.867, 9.488, 10.247], [5.852, 9.061, 12.879], [0.076, 7.246, 5.358], [2.867, 2.603, 15.713], [6.92, 10.474, 6.37], [7.628, 9.063, 11.14], [5.449, 0.636, 6.704], [6.545, 5.991, 6.643], [4.401, 5.876, 11.672], [3.738, 6.014, 6.366], [5.057, 3.62, 8.118], [6.744, 4.051, 10.144], [7.717, 6.801, 5.887], [5.443, 2.107, 6.024], [2.614, 6.814, 5.534], [1.752, 9.341, 6.0], [1.895, 7.315, 10.13], [5.653, 4.68, 9.181], [9.348, 0.839, 7.342], [1.266, 7.563, 7.726], [0.926, 8.238, 12.314], [9.539, 5.99, 7.331], [3.376, 6.123, 7.951], [2.59, 7.587, 14.352], [8.23, 3.997, 10.729], [9.103, 8.836, 6.473], [4.644, 9.006, 11.758], [3.696, 1.327, 10.333], [10.342, 3.314, 7.371], [9.319, 0.339, 10.335], [7.12, 1.935, 12.643], [9.23, 7.217, 6.287], [3.996, 1.272, 11.948], [8.39, 6.155, 16.974], [4.517, 5.365, 10.114], [9.266, 4.211, 9.454], [0.326, 0.987, 10.175], [4.172, 0.146, 9.329], [1.043, 7.813, 13.914], [8.113, 2.559, 11.513], [3.147, 5.125, 12.347], [1.246, 10.073, 10.443], [0.889, 8.511, 10.732], [7.96, 9.428, 8.567], [8.259, 8.47, 13.694], [8.552, 5.041, 15.793], [6.523, 4.466, 6.075], [3.907, 4.44, 5.938], [3.986, 0.092, 6.184], [8.704, 9.395, 9.999], [1.427, 7.761, 6.109], [8.323, 10.082, 7.14], [5.738, 5.478, 12.458], [4.149, 7.498, 11.753], [5.176, 6.732, 6.176], [1.083, 5.178, 8.762], [6.45, 5.825, 8.294], [5.37, 0.556, 8.323], [7.059, 2.802, 22.255], [4.306, 10.102, 19.245], [6.879, 5.459, 24.555], [-0.324, 1.154, 16.552], [5.012, 11.026, 20.996], [8.596, 6.731, 22.715], [6.88, 9.24, 25.934], [-0.116, 7.993, 24.352], [3.379, 5.464, 24.564], [5.13, 6.575, 24.838], [3.378, 9.242, 25.94], [6.578, 9.601, 21.0], [5.13, 1.331, 24.847], [-0.12, 5.463, 24.564], [8.629, 2.694, 26.327], [6.884, 1.587, 20.633], [1.628, 2.698, 26.334], [3.379, 3.994, 25.958], [5.13, 2.696, 26.324], [-0.075, 7.678, 22.096], [7.095, 7.967, 22.159], [8.842, 3.762, 21.999], [1.63, 10.391, 26.371], [1.629, 5.143, 26.377], [3.608, 4.761, 21.665], [-0.137, 6.462, 20.596], [8.626, 5.139, 26.376], [-0.118, 10.717, 24.554], [3.372, 2.745, 24.371], [1.474, 8.845, 21.236], [1.628, 7.948, 26.318], [-0.407, 1.438, 20.471], [6.878, 2.741, 24.369], [1.325, 3.356, 18.205], [5.602, 3.482, 16.672], [5.158, 7.018, 22.602], [6.367, 4.319, 21.194], [5.057, 5.762, 20.748], [3.918, 9.815, 22.035], [3.367, 7.993, 24.354], [8.458, 10.713, 20.733], [-0.119, 9.241, 25.939], [5.132, 10.387, 26.366], [1.63, 1.337, 24.852], [6.88, 10.714, 24.548], [1.654, 6.78, 22.772], [3.718, 2.01, 20.429], [3.378, 10.718, 24.554], [2.456, 9.163, 19.482], [-0.121, 3.994, 25.959], [3.113, 2.886, 22.115], [8.631, 7.944, 26.306], [-0.081, 2.482, 22.18], [8.629, 6.574, 24.838], [1.629, 6.581, 24.843], [3.234, 8.011, 22.277], [5.115, 1.827, 22.675], [5.132, 5.14, 26.377], [4.687, 7.546, 17.271], [1.659, 1.561, 22.779], [5.128, 7.946, 26.305], [-0.119, 2.746, 24.372], [6.879, 3.992, 25.955], [3.6, 7.374, 20.398], [8.584, 1.32, 22.694], [8.628, 10.384, 26.364], [1.686, 7.858, 18.296], [0.102, 1.852, 18.439], [8.631, 1.331, 24.847], [8.934, 9.076, 21.798], [6.878, 7.987, 24.35], [5.159, 5.502, 17.065], [8.932, 2.981, 18.372], [8.162, 7.716, 16.593], [7.648, 2.189, 16.415], [6.977, 2.866, 13.954], [9.792, 6.068, 17.813], [1.442, 10.656, 18.614], [6.429, 8.869, 18.379], [3.962, 1.756, 17.719], [0.71, 4.732, 15.987], [4.375, 5.17, 18.961], [3.26, 4.729, 16.095], [0.444, 3.358, 14.131], [4.382, 8.656, 15.197], [-0.205, 9.002, 17.156], [0.533, 9.109, 14.791], [1.28, 3.653, 21.336], [6.085, 10.922, 17.07], [8.855, 5.012, 11.803], [4.561, 3.916, 14.172], [0.226, 6.41, 14.139], [8.513, 5.029, 19.95], [3.101, 10.9, 15.765], [5.582, 6.101, 15.159], [8.687, 10.045, 18.887], [7.814, 6.144, 13.735], [0.868, 4.302, 12.012], [1.211, 1.084, 14.305], [7.073, 5.755, 17.887], [6.796, 6.955, 20.453], [1.872, 5.441, 19.664]]}, "run_times": ["melt and quench of 2 cells with the learned potential PET-MAD, 64 runs (174 atoms): 2,699 to 5,147 s each on 4 vCPUs (AMD EPYC, Intel Xeon).", "r²SCAN relaxation, 128 runs (174 atoms): 419 to 4,135 s each on 16 vCPUs (AMD EPYC, Intel Xeon).", "a step, with no result as it stopped with an error, 8 runs: 7 to 9 s each on 16 vCPUs (AMD EPYC, Intel Xeon)."]}